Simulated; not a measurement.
{"material": "amorphous Cu₅₆B₂₂P₂₂", "family": "amorphous metals", "design": {"base": "Cu", "second": "P", "second_percent": 22, "third": "B", "third_percent": 22, "fourth": null, "fourth_percent": 0}, "nominal_atomic_percent": {"B": 22.0, "Cu": 56.0, "P": 22.0}, "method": "The learned potential PET-MAD-S 1.6 cooled 6 melts of about 100 atoms (starting temperature 1900 to 2200 K) at 53 to 61 K/ps, with its pressure corrected to DFT's, to 45% of their starting temperature, and then to 300 K in a few ps. r²SCAN then relaxed each glass's atoms and volume at 0 K. So fast a quench leaves more disorder than a real glass has, and the composition may really crystallise or unmix. VASP then calculated the cells in r²SCAN at one k-point, without spin. A cell counts as relaxed if no force is over 0.15 eV/Å. A learned potential proposes how the ions follow a strain, and directions in which it slides are pinned. That can leave one cell's modulus a fifth too high. The moduli are Voigt's averages, an upper bound. Neighbours are counted within the mean of their solid-angle shells (but within 0.4 Å of the sum of their covalent radii for a pair of B or P with B, Si, P or Ge), and their means are over the atoms. The mean bond length averages each kind of bond's median. The formation energy is from the elements' crystals and molecules, whose runs had their own cutoff and k-meshes, with no correction.", "check_against_measurements": {"summary": "Against measurements on amorphous metals, this method's mean error, and its root-mean-square error in a change, were: density 3% high and 9% (31 cases); Young's modulus 9% low and 17% (58 cases, and 2 with no value). Over amorphous materials of all sorts, they were 1% high and 2% for 50 bond lengths, and 1% high and 13% for 53 coordination numbers. No formation energy or thermal conductivity was compared. Magnetisations were compared almost only for alloys rich in Fe, Co and Ni. The spins start parallel, so a dilute alloy can keep a moment here and really be no ferromagnet, as Co₄₅Y₅₅ did, with 0.12 T.", "properties": {"density": {"bar": "missed, with an error in a change of 9%, against a bar of 5.5% and 80% for predicting no change", "least_change_taken_as_resolved": "10%"}, "Young's modulus": {"bar": "missed, with an error in a change of 17% (20% among films), against a bar of 11% and 81% for predicting no change", "least_change_taken_as_resolved": "22%"}}}, "known_limit": "The mean bond length averages each kind of bond's median length, by their numbers. So it isn't a true mean, and can't show a tail of long bonds.", "density_g_per_cm3": {"mean": 5.941, "standard_error": 0.033, "cells": 5}, "youngs_modulus_gpa": null, "mean_coordination": {"mean": 9.128, "standard_error": 0.038, "cells": 5}, "mean_bond_length_angstrom": {"mean": 2.378, "standard_error": 0.003, "cells": 5}, "formation_energy_ev_per_atom": {"mean": 0.132, "standard_error": 0.004, "cells": 5}, "reuss_lower_bound_on_youngs_modulus_gpa": null, "neighbours": {"B": {"B": {"number": 1.964, "median_distance_angstrom": 1.685}, "Cu": {"number": 5.091, "median_distance_angstrom": 2.215}, "P": {"number": 0.573, "median_distance_angstrom": 1.935}}, "Cu": {"B": {"number": 2.0, "median_distance_angstrom": 2.215}, "Cu": {"number": 5.993, "median_distance_angstrom": 2.623}, "P": {"number": 2.457, "median_distance_angstrom": 2.369}}, "P": {"B": {"number": 0.573, "median_distance_angstrom": 1.935}, "Cu": {"number": 6.255, "median_distance_angstrom": 2.369}, "P": {"number": 0.436, "median_distance_angstrom": 2.195}}}, "notes_on_the_results": {"why_null": "Values of youngs_modulus_gpa and reuss_lower_bound_on_youngs_modulus_gpa that aren't known to be sound are left out.", "remarks": ["Cell 2 gave no relaxation. The relaxation stalled.", "Cell 5 gave no elastic constants. The learned potential, which proposes the ions' moves, kept sliding into other minima.", "Cell 6 gave no elastic constants. The learned potential, which proposes the ions' moves, kept sliding into other minima."]}, "run_times": ["melt and quench on the learned potential PET-MAD-S 1.6, 6 runs (100 atoms): 4,266 to 4,724 s each on 4 vCPUs (Intel Xeon).", "r²SCAN relaxation in VASP, 6 runs (100 atoms): 1,124 to 5,772 s each on 16 vCPUs (AMD EPYC, Intel Xeon).", "r²SCAN elastic constants in VASP, 3 runs (100 atoms): 1,864 to 2,524 s each on 16 vCPUs (AMD EPYC, Intel Xeon).", "r²SCAN elastic constants in VASP, with no result, 2 runs: 283 to 394 s each on 16 vCPUs (AMD EPYC, Intel Xeon)."]}